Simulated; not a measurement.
{"formula": "PtIn3", "space_group": "Cmcm", "property": "optical response and colour of a metal", "method": {"name": "r²SCAN", "program": "dft", "known_error": "In our tests on 21 metals, its reflectance near 633 nm missed the measured one by 4 percentage points in the median, but by 19 to 28 in copper, TiN and AuAl₂, and in an earlier test by 38 in VN."}, "notes": ["The spectrum is that of independent particles, without local fields or spin–orbit coupling. The free electrons' damping isn't calculated, but taken as 0.1 eV. The transitions between bands are smeared by 0.1 eV, and their lifetimes, which would smooth peaks and dips, are left out.", "A reflectance is a flat surface's at normal incidence, and the colour is that of its mirror reflection in daylight. They and ε are means over polarisations. The film is free-standing and has that mean ε, and the sunlight is AM1.5G. The sphere is far smaller than the wavelength, and a value for a range is a mean over photon energy.", "The lowest plasmon is taken as the first energy at which ε₁ rises through zero with an ε₂ under 2, or under 5 if that zero is sharp. The strongest peak of energy loss can lie far higher. Over 8 eV ε₁ often grazes zero, so the plasmon can be many eV wide, and another zero could have counted. Its energy hasn't been tested against measurement."], "structure": {"cell": {"a": 4.077, "b": 9.732, "c": 8.695}, "sites": [["Pt", "4c", 0, 0.2196, 0.25], ["In", "4c", 0, 0.9316, 0.25], ["In", "8f", 0, 0.359, 0.5465]], "relaxed_in": "r²SCAN", "starting_structure": "a calculated one from the Alexandria database"}, "values": {"unscreened_plasma_energy_of_free_electrons_eV": 5.26, "least_unscreened_plasma_energy_over_polarisations_eV": 4.88, "polarisation_of_plasmon_and_onset": "along a", "lowest_plasmon_eV": 12.56, "interband_onset_eV": null, "reflectance_percent": {"450 nm": 71, "550 nm": 68, "633 nm": 71, "650 nm": 72}, "permittivity_at_633_nm": {"ε1": -18, "ε2": 30}, "interband_ε2": {"0.5 eV": 61, "0.75 eV": 53, "1 eV": 52, "1.25 eV": 45, "1.5 eV": 47, "2 eV": 28, "3 eV": 13, "5 eV": 6.2}, "plasmonic_quality_−ε1/ε2_at_633_nm": 0.6, "colour_CIELAB": {"L*": 86, "a*": 2, "b*": -1, "C*": 3}, "sunlight_absorbed_by_an_opaque_piece_percent": 30, "daylight_through_a_10_nm_film_percent": 15, "width_of_hyperbolic_range_eV": 0.0, "absorption_of_a_small_sphere_in_water_um2_per_um3": {"400 to 700 nm": 10, "700 to 1350 nm": 3.0}, "mean_interband_ε2_from_800_to_2500_nm": 51}, "ground_state": {"method": "r²SCAN", "program": "dft", "energy_above_hull_meV_per_atom": 51, "magnetic_order": "none"}, "notes_on_the_results": {"notes": ["The free electrons' plasma energy is 5.26 eV (5.9 along a, 4.9 along b and 4.9 along c). The plasmon is given for light polarised along a, where the crystal conducts best. With the transitions between bands, the lowest plasmon lies at 12.56 eV, where that polarisation's ε₁ rises through zero and ε₂, with the free electrons' part, is 0.82.", "Up to 8 eV, the mean ε₂ of the transitions between bands has a local peak of 61 at 0.5 eV. For light polarised along a, the ε₂ of the transitions between bands is already over 1 at 0.3 eV, the lowest energy that is looked at, so no onset is given. A clear window, in which it stays under 1 just above the plasmon, is looked for only where the plasmon lies under 5 eV.", "At 633 nm, by axis, ε is −20 + 26i along a, −26 + 36i along b and −7.0 + 28i along c. Depending on the polarisation, it reflects 74% along a, 77% along b and 64% along c, a contrast of 13 points.", "The absorption of a small sphere of it in water has no strong, clear peak between 0.5 and 5 eV, but rises to 84 μm² per μm³ by 5 eV. The sphere's plasmon needs ε₁ near −3.5 and a small ε₂.", "From 0.68 eV to 1.09 eV, ε₁ is negative for one polarisation and positive for another, and that is the widest of several such stretches. But to count as hyperbolic it has to be larger in size than ε₂ in both, and no such range is 0.05 eV wide. Within that stretch it comes nearest at 0.83 eV, where ε is −32 + 52i along a, −13 + 69i along b and 19 + 47i along c.", "The remaining notes are on the crystal's structure and ground state.", "The crystal's relaxation began in space group P2_1/m with 8 atoms in the primitive cell, and ended within 0.03 Å of the higher symmetry of space group Cmcm."]}, "run_times": {"this_property": ["r²SCAN single point with independent-particle optics (8 atoms, 384 k-points, 192-point k-mesh for the optics, 118 bands, k·p interpolation between the k-points): 2.6 min on 4 vCPUs (AMD EPYC)."]}}